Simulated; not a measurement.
{"formula": "LuNiSi3", "space_group": "Cmmm", "property": "sound speeds, the Debye temperature, and rough estimates of the thermal conductivity", "method": {"name": "Christoffel's equation for sound, starting from the crystal as relaxed in vdW-DF2", "program": "VASP 6.6.1", "in_general": "The elastic constants, from strained cells in the ground state's own method, give the speeds and the Debye temperature. Cahill's model gives the conductivity of a glass, and Slack's formula a rough one for the crystal, with no scattering calculated and the anharmonicity guessed from Poisson's ratio. In our test on 51 measured crystals, with r²SCAN's elastic constants, Slack's was typically off by a factor of 2.6, either way. The ground state's own program gives the stresses. Our own scripts fit the elastic constants to them, and apply the published formulas."}, "structure": {"cell": {"a": 3.996, "b": 21.119, "c": 4.007}, "sites": [["Lu", "4i", 0, 0.1695, 0], ["Ni", "4j", 0, 0.3893, 0.5], ["Si", "4i", 0, 0.4436, 0], ["Si", "4j", 0, 0.0565, 0.5], ["Si", "4j", 0, 0.2816, 0.5]], "relaxed_in": "vdW-DF2", "starting_structure": "a calculated one, made by putting other elements into a structure from the Materials Project or the Crystallography Open Database and relaxing it with the learned potential PET-OMat"}, "values": {"longitudinal_sound_speed_of_a_polycrystal_in_km/s": null, "shear_sound_speed_of_a_polycrystal_in_km/s": null, "Debye_mean_of_the_sound_speeds_in_km/s": null, "highest_sound_speed_in_any_direction_in_km/s": null, "lowest_sound_speed_in_any_direction_in_km/s": null, "acoustic_impedance_of_a_polycrystal_in_MRayl": null, "Debye_temperature_from_the_elastic_constants_in_K": null, "least_lattice_thermal_conductivity_at_300_K_by_Cahill's_model_in_W/(m_K)": null, "lattice_thermal_conductivity_at_300_K_by_Slack's_formula_in_W/(m_K)": null}, "notes_on_the_results": {"notes": ["Sound, from the elastic constants by VASP's vdW-DF2: not settled, since a strained cell's calculation failed."]}, "run_times": {"this_calculation": ["The learned potential PET-OMat, finite-difference Hessian to precondition DFT's relaxation, 3 runs (10 atoms): 10 to 11 s each on 4 vCPUs (AMD EPYC), summing to 32 s.", "VASP, vdW-DF2 relaxation in a fixed cell for the elastic constants, 2 runs (10 atoms, 3,150 k-points, 3 steps): 82 to 99 min each on 16 vCPUs (Intel Xeon).", "VASP, vdW-DF2 relaxation in a fixed cell for the elastic constants, unfinished (10 atoms, 3,150 k-points): 6.0 h on 16 vCPUs (Intel Xeon).", "Together these used 145 vCPU-hours."]}}